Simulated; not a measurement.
{"formula": "Ta2Nb5Co6", "space_group": "R-3m", "property": "electric field gradients and quadrupole couplings", "method": {"name": "r²SCAN", "program": "dft", "known_error": "In our tests on 74 crystals, none a known magnet or with a U, 83 quadrupole couplings lay typically 10% from the measured ones, but small ones can be far off, and in four salts with nearly degenerate d orbitals Fe's Mössbauer splittings were mostly 1.6 to 3 times too large."}, "notes": ["The gradients are for atoms at rest. Vzz is the tensor's principal value of largest size. A coupling is the size of eQVzz/h, for the isotope's tabulated quadrupole moment Q (Stone, IAEA, INDC(NDS)-0833, 2021). A site's number counts its element's sites in the structure's order.", "Spin–orbit coupling is left out, which can move the gradients at and beside Ta. In our tests it moved some heavy elements' by next to nothing, and Bi's in Bi₂Se₃ by over half.", "The remaining notes are on the crystal's structure and ground state.", "r²SCAN puts the magnetic metals Cr, Fe and Co too low in energy beside many of their compounds, so one that has been made can seem unstable, most of all where that element is among its competing phases.", "r²SCAN can give a metal moments that are too large, or that the real one lacks, and can choose the wrong order."], "caution": "Some of these results are doubtful; see the notes after them.", "structure": {"cell": {"a": 4.966, "c": 26.127}, "sites": [["Ta", "6c", 0, 0, 0.1655], ["Nb", "3a", 0, 0, 0], ["Nb", "6c", 0, 0, 0.3462], ["Nb", "6c", 0, 0, 0.4508], ["Co", "18h", 0.1627, 0.8373, 0.7457]], "relaxed_in": "r²SCAN", "starting_structure": "a calculated one from the Open Quantum Materials Database"}, "values": {"sites": {"Ta": {"Vzz_1e21_V_per_m2": -13.6, "asymmetry": 0.26, "isotope": "181Ta", "quadrupole_coupling_size_MHz": 1045, "highest_NQR_line_MHz": 222}, "Nb1": {"Vzz_1e21_V_per_m2": -2.79, "asymmetry": 0.91, "Vzz_axis": "at 29° to its shortest bond (to Co)", "isotope": "93Nb", "quadrupole_coupling_size_MHz": 21.6, "highest_NQR_line_MHz": 3.34}, "Nb2": {"Vzz_1e21_V_per_m2": -0.68, "asymmetry": 0.35, "Vzz_axis": "towards a neighbouring Nb", "isotope": "93Nb", "quadrupole_coupling_size_MHz": 5.25, "highest_NQR_line_MHz": 0.867}, "Nb3": {"Vzz_1e21_V_per_m2": 12.8, "asymmetry": 0.07, "Vzz_axis": "along c (towards a neighbouring Nb)", "isotope": "93Nb", "quadrupole_coupling_size_MHz": 99.1, "highest_NQR_line_MHz": 16.5}, "Co": {"Vzz_1e21_V_per_m2": 1.7, "asymmetry": 0.22, "isotope": "59Co", "quadrupole_coupling_size_MHz": 17.3, "highest_NQR_line_MHz": 3.69}}}, "ground_state": {"method": "r²SCAN", "program": "dft", "energy_above_hull_meV_per_atom": 39, "magnetic_order": "antiferromagnetic", "kind_of_order_is_decided_in_this_method": false}, "notes_on_the_results": {"notes": ["By Löwdin's projections, Nb1's d orbitals hold 4.54 electrons, and dxy + dx²−y² − (dxz + dyz)/2 − dz² is −0.02, with z along the axis of Vzz; Nb2's d orbitals hold 4.40 electrons, and dxy + dx²−y² − (dxz + dyz)/2 − dz² is −0.01, with z along the axis of Vzz; Nb3's d orbitals hold 4.45 electrons, and dxy + dx²−y² − (dxz + dyz)/2 − dz² is −0.17, with z along the axis of Vzz. These counts move charge from anions to cations, so they compare only between sites with like neighbours, and to about 0.03 electron. A positive imbalance makes Vzz more positive, but uneven p orbitals, which aren't counted, often outweigh it.", "At Ta and Co, a coarser mesh of k-points may change the gradient by up to a quarter, or by 0.04 × 10²¹ V/m² where it is small.", "The gradients are those of the magnetic state, whose order, uneven filling of the orbitals or slight distortion can give a site a gradient or an asymmetry that the structure's symmetry forbids. Where it makes a site's atoms differ, the largest is given. Vzz runs from −1.53 to +1.70 at Co. An NQR line leaves out the hyperfine field of that order, which would split it.", "Where the asymmetry is near 1, Vzz's sign and axis say little.", "The remaining notes are on the crystal's structure and ground state.", "The magnetic order is undecided, since the lowest states are too close to rank with confidence.", "In its magnetic order, a distortion strains the crystal by up to 1.5% and shifts atoms by up to 0.01 Å, which is averaged out in the structure that is given."]}, "run_times": {"this_property": ["r²SCAN single point with electric field gradients, 2 runs (13 atoms, spin-polarised): 5.3 min (500 k-points) and 12 min (1,014 k-points) on 16 vCPUs (Intel Xeon).", "r²SCAN single point (13 atoms, 500 k-points, spin-polarised): 5.2 min on 16 vCPUs (Intel Xeon).", "Together these used 6.1 vCPU-hours."]}}